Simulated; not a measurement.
{"formula": "Gd2Si2O7", "space_group": "P4_12_12", "property": "Bader charges", "method": {"name": "r²SCAN, with Bader's analysis of the density", "program": "our DFT code", "known_error": "In our tests on over 100 crystals, our DFT code's and VASP's mean charges of an element differed by 0.01 e in the median, and by about 0.3 e at most, in perchlorates, where our DFT code's match a calculation with all the electrons."}, "notes": ["Sites are numbered by element in the order of the structure's list, and are given only where an element's atoms differ by 0.05 e or more.", "A Bader charge is not an oxidation state: in a salt it's usually smaller, and in an alloy it also counts how the atoms share the space.", "Our own script averages the atoms' charges, and gives any maximum of the density on a bond between two like atoms of a non-metal or metalloid to those atoms.", "The remaining notes are on the crystal's structure and ground state.", "The gap in r²SCAN is typically 20 to 30% too narrow, by our tests.", "r²SCAN can choose the wrong magnetic order, or give one to a crystal that really has none."], "caution": "The crystal's structure or ground state is in some doubt; see the notes after the results.", "values": {"mean_charges_e": {"Gd": 2.22, "Si": 3.32, "O": -1.58}, "charges_of_unlike_sites_e": {"O1": -1.69, "O2": -1.56, "O3": -1.57, "O4": -1.56}, "mean_basin_volumes_Å3": {"Gd": 14.2, "Si": 2.9, "O": 14.9}}, "structure": {"cell": {"a": 6.729, "c": 12.237}, "sites": [["Gd", "8b", 0.1208, 0.3471, 0.1169], ["Si", "8b", 0.0966, 0.1561, 0.6252], ["O", "4a", 0.8152, 0.8152, 0], ["O", "8b", 0.0211, 0.0661, 0.8784], ["O", "8b", 0.0497, 0.6653, 0.1731], ["O", "8b", 0.1385, 0.2957, 0.3007]], "relaxed_in": "r²SCAN", "starting_structure": "a calculated one from the Open Quantum Materials Database"}, "ground_state": {"method": "r²SCAN", "program": "our DFT code", "energy_above_hull_meV_per_atom": 12, "magnetic_order": "antiferromagnetic", "kind_of_order_is_decided_in_this_method": false}, "notes_on_the_results": {"notes": ["The remaining notes are on the crystal's structure and ground state.", "The crystal lies 12 meV per atom above another structure of this formula, a measured one (COD 8103805) in space group P-1.", "The magnetic order is undecided, since the lowest states are too close to rank with confidence."]}, "run_times": {"this_property": ["Our DFT code, r²SCAN single point with Bader charges (44 atoms, 64 k-points, spin-polarised): 2.3 min on 16 vCPUs (AMD EPYC)."]}}